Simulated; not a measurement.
{"formula": "Ca5Ag3", "space_group": "I4/mcm", "property": "Raman spectrum", "method": {"name": "harmonic modes at Γ, from force constants by perturbation theory in r²SCAN", "program": "The DFT code, with our own scripts for the modes and their symmetries", "known_error": "In our tests on 8 metals, half of 23 measured Raman lines were met within 2.1%, but three were 13 to 15% off."}, "notes": ["The lines' areas aren't calculated.", "The k-points can move a metal's low modes far: in our tests a denser mesh raised one by half in one metal, and made a large imaginary one real in another.", "Wavevectors q are in the reciprocal axes of the conventional cell."], "caution": "Some of these results are doubtful; see the notes after them.", "structure": {"cell": {"a": 7.951, "c": 14.966}, "sites": [["Ca", "4c", 0, 0, 0], ["Ca", "16l", 0.1692, 0.6692, 0.1451], ["Ag", "4a", 0, 0, 0.25], ["Ag", "8h", 0.3752, 0.8752, 0]], "relaxed_in": "r²SCAN", "starting_structure": "a measured one from the Crystallography Open Database"}, "values": {"lines_allowed_by_symmetry": 13, "strongest_line_cm-1": null, "strongest_line_percent_of_area": null, "strongest_line_efficiency_1e-9_per_cm_per_sr": null, "total_efficiency_1e-9_per_cm_per_sr": null, "lines": [{"frequency_cm-1": 63, "symmetry": "Eg", "kinetic_energy_and_motion": "Ag 98%"}, {"frequency_cm-1": 71, "symmetry": "Eg", "kinetic_energy_and_motion": "Ag 93%"}, {"frequency_cm-1": 78, "symmetry": "B1g", "kinetic_energy_and_motion": "Ag 95%"}, {"frequency_cm-1": 108, "symmetry": "A1g", "kinetic_energy_and_motion": "Ag 76%, Ca 24%"}, {"frequency_cm-1": 110, "symmetry": "B2g", "kinetic_energy_and_motion": "Ag 81%, Ca 19%"}, {"frequency_cm-1": 111, "symmetry": "Eg", "kinetic_energy_and_motion": "Ca 97%"}, {"frequency_cm-1": 121, "symmetry": "B1g", "kinetic_energy_and_motion": "Ca 95%"}, {"frequency_cm-1": 132, "symmetry": "Eg", "kinetic_energy_and_motion": "Ca 94%"}, {"frequency_cm-1": 149, "symmetry": "A1g", "kinetic_energy_and_motion": "Ca 79%, Ag 21%"}, {"frequency_cm-1": 149, "symmetry": "B2g", "kinetic_energy_and_motion": "Ca 86%"}, {"frequency_cm-1": 165, "symmetry": "Eg", "kinetic_energy_and_motion": "Ca 100%"}, {"frequency_cm-1": 179, "symmetry": "A1g", "kinetic_energy_and_motion": "Ca 97%"}, {"frequency_cm-1": 179, "symmetry": "B2g", "kinetic_energy_and_motion": "Ca 94%"}], "optical_modes_by_where_symmetry_allows_them": {"Raman": "3A1g + 2B1g + 3B2g + 5Eg", "infrared": "4A2u + 7Eu", "neither Raman nor infrared": "2A1u + 3A2g + 3B1u + B2u"}}, "ground_state": {"method": "r²SCAN", "program": "dft", "energy_above_hull_meV_per_atom": 0, "magnetic_order": "none"}, "notes_on_the_results": {"notes": ["In r²SCAN the crystal has no gap, so any laser would be in resonance.", "Its harmonic spectrum, by frozen waves, has a mode of 13i cm⁻¹ at the zone-boundary point q = (0, 0, 1), so the crystal may distort at 0 K, and all of this is for the undistorted structure."]}, "run_times": {"this_property": ["r²SCAN DFPT Γ-point phonons with their ground state (16 atoms, 200 k-points): 73 min on 16 vCPUs (Intel Xeon)."]}}